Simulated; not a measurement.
{"formula": "Yb2CoOsO6", "space_group": "P-1", "property": "orbital make-up of the electronic states", "method": {"name": "r²SCAN+U (U = 2.3 eV on Co), with Löwdin's projections of the states", "program": "our DFT code", "known_error": "In our tests on eleven compounds of Cr to Ni, VASP's U, which acts on other orbitals than our DFT code's, gave the d states 1 to 9 points more of the valence edge, in one made the lowest empty state another band's, and moved the d states' centre up by up to 0.4 eV and the anion's p down by up to 0.6 in the five where those were compared, while another choice of orbitals often changes a share by 10 to 60% of itself."}, "notes": ["Our DFT code projects the states on free atoms' orbitals, made orthogonal by Löwdin's method, and our own script averages over energy, so counts and shares are approximate.", "A shell's centre is the mean energy of the middle 80% of its filled states, over all its element's atoms, and its marks are the means around their 10% and 90% points. Its count includes its share of the bonds, so a formally empty shell has one too.", "What a shell has below the lowest energy that is counted, as in the 2s bands of N, O and F, is left out, so its count can be short.", "Energies are from the Fermi level, and states are counted down to −12 eV. A shell may have gaps between its marks, so its centre is a mean and needn't be a level. Weight in a distant band can pull a mark far out, and the centre too.", "The U lowers the filled states of the shell that it acts on and raises the empty ones, so these figures depend on its size.", "Densities of states are of both spins, and are converged to about 5%, except beside narrow peaks and in dips. Those at the Fermi level are averaged over about 0.1 eV, so beside a steep edge they take in its tail.", "Most metals' empty p shells aren't projected on, so their neighbours' counts and shares take in part of that weight.", "The d shell of Yb is wide enough to take in part of the neighbours' states, so its weight in the filled states and at the Fermi level can be too high.", "These states are calculated without spin–orbit coupling, which would split Os 5d and Yb 4f.", "The remaining notes are on the crystal's structure and ground state.", "The crystal's structure is within 0.1 Å of space group C2/m.", "r²SCAN binds trivalent Yb too weakly, by about 0.6 eV for each Yb atom beyond its usual error, and divalent YbCl₂ by 0.4, in our tests against measurement. It also puts Yb's filled 4f levels too high, which narrows the gap of a compound of divalent Yb or closes it.", "The magnetic orders were compared without spin–orbit coupling, which is strong on Os, and can change which is lowest.", "r²SCAN+U can choose the wrong magnetic order, or give one to a crystal that really has none.", "With a U, an order of the d orbitals can distort a crystal far more than it really does."], "caution": "The crystal's structure or ground state is in some doubt; see the notes after the results.", "values": {"filled_shells": {"Yb 5d": {"electrons_per_atom": 1.0, "centre_eV": -5.49, "lower_mark_eV": -7.8, "upper_mark_eV": -2.6}, "Yb 4f": {"electrons_per_atom": 13.4, "centre_eV": -1.16, "lower_mark_eV": -1.7, "upper_mark_eV": -0.6}, "Co 3d": {"electrons_per_atom": 7.2, "centre_eV": -4.18, "lower_mark_eV": -7.1, "upper_mark_eV": -2.0}, "Os 5d": {"electrons_per_atom": 5.4, "centre_eV": -5.3, "lower_mark_eV": -8.0, "upper_mark_eV": -1.2}, "O 2p": {"electrons_per_atom": 5.0, "centre_eV": -4.98, "lower_mark_eV": -7.6, "upper_mark_eV": -2.5}}, "states_at_the_fermi_level_per_eV_per_atom": 0.96, "mean_states_per_eV_per_atom_in_ranges_from_the_fermi_level": {"−1.5 to 0 eV": 1.79, "−0.3 to 0 eV": 0.33, "0 to 0.3 eV": 0.33, "0 to 1.5 eV": 0.27}, "shares_at_the_fermi_level_percent": {"Yb 4f": 92, "Os 5d": 3, "O 2p": 3, "Yb 5d": 1}, "states_at_the_fermi_level_per_eV_per_atom_of_its_element": {"Yb 5d": 0.039, "Yb 4f": 4.4, "Co 3d": 0.018, "Os 5d": 0.33, "O 2p": 0.05}}, "structure": {"cell": {"a": 5.441, "b": 5.449, "c": 5.472, "alpha": 119.25, "beta": 90.49, "gamma": 119.29}, "sites": [["Yb", "2i", 0.2509, 0.4969, 0.7211], ["Co", "1a", 0, 0, 0], ["Os", "1f", 0.5, 0, 0.5], ["O", "2i", 0.1842, 0.8639, 0.6728], ["O", "2i", 0.2655, 0.5263, 0.145], ["O", "2i", 0.3212, 0.1375, 0.323]], "relaxed_in": "r²SCAN+U (U = 2.3 eV on Co)", "starting_structure": "a calculated one from the Alexandria database"}, "ground_state": {"method": "r²SCAN+U", "program": "our DFT code", "energy_above_hull_meV_per_atom": 54, "magnetic_order": "antiferromagnetic", "kind_of_order_is_decided_in_this_method": false}, "notes_on_the_results": {"notes": ["Within 1.5 eV of the Fermi level the density of states, per eV and atom and averaged over about 0.1 eV, is highest (6.70) at −1.30 eV. It stays above half of that from −1.43 to −1.12 eV. Unaveraged, it is under 0.002, as in a gap or a very light band, from about +0.87 to +1.67 eV.", "The remaining notes are on the crystal's structure and ground state.", "The crystal's relaxation began in space group C2/m with 10 atoms in the primitive cell, and didn't keep that symmetry.", "The magnetic order is undecided, since the lowest states are too close to rank with confidence.", "The electrons with a U may settle in several states, and this is the lowest that a search found in this cell.", "The crystal comes out as a metal with its U, which suits insulators: a U favours moments, and an order of charges or orbitals that would open a gap can be missed."]}, "run_times": {"this_property": ["Our DFT code, r²SCAN+U single point with density of states (20 atoms, 245 k-points, 1,296-point k-mesh for the density of states, spin-polarised): 13 min on 16 vCPUs (Intel Xeon)."]}}